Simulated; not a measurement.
{"formula": "La3IrAu", "space_group": "Cmcm", "property": "electric field gradients and quadrupole couplings", "method": {"name": "r²SCAN", "program": "dft", "known_error": "These runs use's own PAW data, which differ from the ground state's."}, "notes": ["The gradients are for atoms at rest. Vzz is the tensor's principal value of largest size. A coupling is the size of eQVzz/h, for the isotope's tabulated quadrupole moment Q (Stone, IAEA, INDC(NDS)-0833, 2021). A site's number counts its element's sites in the structure's order.", "Spin–orbit coupling is left out, which can move the gradients at and beside Ir and Au. In our tests it moved some heavy elements' by next to nothing, and Bi's in Bi₂Se₃ by over half."], "caution": "Some of these results are doubtful; see the notes after them.", "structure": {"cell": {"a": 4.207, "b": 13.44, "c": 10.76}, "sites": [["La", "4c", 0, 0.0822, 0.25], ["La", "8f", 0, 0.3638, 0.0599], ["Ir", "4a", 0, 0, 0], ["Au", "4c", 0, 0.7497, 0.25]], "relaxed_in": "r²SCAN", "starting_structure": "a calculated one from the Alexandria database"}, "values": {"sites": {"La1": {"Vzz_1e21_V_per_m2": 4.8, "asymmetry": 0.66, "isotope": "139La", "quadrupole_coupling_size_MHz": 23.9, "highest_NQR_line_MHz": 4.88}, "La2": {"Vzz_1e21_V_per_m2": 7.7, "asymmetry": 0.04, "isotope": "139La", "quadrupole_coupling_size_MHz": 38.4, "highest_NQR_line_MHz": 8.22}, "Ir": {"Vzz_1e21_V_per_m2": 6.74, "asymmetry": 0.92, "isotope": "191Ir", "quadrupole_coupling_size_MHz": 133, "highest_NQR_line_MHz": 75.3}, "Au": {"Vzz_1e21_V_per_m2": -26.5, "asymmetry": 0.12, "Vzz_axis": "along c", "isotope": "197Au", "quadrupole_coupling_size_MHz": 351, "highest_NQR_line_MHz": 176}}}, "ground_state": {"method": "r²SCAN", "program": "dft", "energy_above_hull_meV_per_atom": 12, "magnetic_order": "none"}, "notes_on_the_results": {"notes": ["By Löwdin's projections in the DFT code, Au's d orbitals hold 9.60 electrons, and dxy + dx²−y² − (dxz + dyz)/2 − dz² is −0.01, with z along the axis of Vzz. These counts move charge from anions to cations, so they compare only between sites with like neighbours, and to about 0.03 electron. A positive imbalance makes Vzz more positive, but uneven p orbitals, which aren't counted, often outweigh it.", "The gradient at Au is less sure than the known error says. Those of linear gold(I) were 11 to 38% too small, and those of square-planar gold(III) up to 1.9 mm/s off, most of all where the measured one is near zero.", "The gradient at Ir is less sure than the known error says.", "At La1, La2 and Ir, a coarser mesh of k-points may change the gradient by up to a quarter, or by 0.04 × 10²¹ V/m² where it is small.", "Where the asymmetry is near 1, Vzz's sign and axis say little."]}, "run_times": {"this_property": ["r²SCAN single point with electric field gradients (10 atoms, 1,280 k-points): 5.7 min on 4 vCPUs (Intel Xeon).", "r²SCAN single point with electric field gradients on a coarser k-mesh as a check (10 atoms, 600 k-points): 2.5 min on 4 vCPUs (Intel Xeon).", "r²SCAN single point (10 atoms, 288 k-points): 47 s on 4 vCPUs (AMD EPYC).", "Together these used 36 vCPU-minutes."]}}